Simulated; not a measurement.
{"material": "amorphous Si₉₃Al₇ oxynitride with 72% N", "nominal_atomic_percent": {"Al": 2.86, "N": 42.55, "O": 16.55, "Si": 38.04}, "how_its_cells_were_made": "The learned potential PET-MAD-S 1.6 cooled 6 melts of about 99 atoms (starting temperature 3700 to 4300 K) at 80 to 95 K/ps, with its pressure corrected to DFT's, to 45% of their starting temperature, and then to 300 K in a few ps. VASP, in r²SCAN+rVV10 without spin, then relaxed each glass's atoms and volume at 0 K. Springs kept the hot anions from pairing. So fast a quench leaves more disorder than a real glass has, and the composition may really crystallise or unmix.", "cell": "Number 2 of 6. One cell's values scatter about the glass's.", "atoms_in_the_cell": {"Al": 3, "N": 41, "O": 17, "Si": 37}, "structure": {"method": "A learned potential's quench, last relaxed in r²SCAN+rVV10 by our DFT code.", "cubic_cell_side_angstrom": 10.419, "positions_angstrom": {"Al": [[0.35, 9.01, 4.9], [4.92, 3.07, 0.02], [10.32, 0.63, 0.66]], "N": [[2.79, 4.99, 2.35], [6.95, 0.07, 1.19], [2.09, 3.33, 8.3], [4.43, 1.14, 2.18], [4.18, 6.27, 0.23], [4.59, 6.03, 3.62], [2.8, 1.29, 5.49], [8.04, 9.43, 4.09], [7.91, 5.04, 2.22], [4.38, 3.1, 3.97], [1.75, 5.79, 10.05], [9.73, 7.87, 5.89], [4.83, 4.24, 8.99], [5.36, 4.05, 1.56], [9.42, 1.22, 2.06], [7.16, 7.07, 4.54], [9.6, 6.08, 0.74], [7.52, 7.8, 1.58], [2.73, 7.76, 2.01], [0.32, 5.23, 6.5], [5.08, 9.01, 0.5], [10.32, 2.33, 6.96], [1.66, 1.94, 2.83], [4.51, 7.72, 5.73], [6.99, 6.0, 9.97], [5.6, 7.05, 8.25], [7.31, 9.28, 6.49], [1.57, 0.08, 8.14], [5.05, 1.31, 9.98], [2.05, 9.05, 5.75], [2.53, 0.92, 0.14], [2.92, 3.25, 0.48], [2.96, 7.17, 7.55], [0.26, 0.44, 4.85], [0.24, 1.79, 9.71], [4.22, 9.81, 7.63], [0.27, 7.09, 8.59], [6.93, 2.29, 2.99], [0.78, 9.47, 0.67], [10.38, 5.64, 3.61], [7.55, 8.72, 9.29]], "O": [[0.31, 8.42, 3.24], [4.34, 1.99, 7.61], [5.54, 8.48, 3.3], [2.18, 6.53, 4.69], [8.3, 6.55, 7.58], [1.84, 3.84, 4.85], [10.34, 3.71, 1.75], [2.29, 10.0, 3.12], [3.8, 4.05, 6.35], [5.78, 0.67, 4.71], [9.84, 2.85, 4.24], [2.71, 8.42, 9.79], [10.08, 4.44, 8.89], [6.68, 0.71, 8.11], [7.54, 2.73, 0.67], [8.18, 1.31, 5.64], [9.25, 0.06, 8.16]], "Si": [[2.89, 1.76, 1.63], [1.89, 2.38, 9.74], [0.51, 3.85, 7.59], [3.83, 7.87, 0.68], [7.79, 1.44, 1.74], [1.41, 8.91, 2.21], [8.13, 8.18, 5.42], [0.85, 5.14, 4.85], [7.9, 6.23, 0.98], [5.46, 7.24, 4.44], [10.42, 2.45, 2.76], [1.96, 7.07, 8.89], [9.74, 1.72, 5.43], [2.88, 5.06, 0.66], [9.9, 6.7, 7.1], [3.2, 3.01, 5.23], [5.4, 1.76, 3.53], [2.81, 7.57, 5.87], [7.17, 8.28, 3.18], [6.88, 8.93, 0.47], [2.69, 10.33, 6.74], [4.4, 4.48, 2.91], [0.05, 5.77, 9.77], [7.26, 7.12, 8.68], [7.73, 9.91, 8.02], [5.08, 0.77, 8.37], [7.24, 0.08, 5.18], [0.09, 1.08, 8.16], [4.54, 8.06, 7.42], [9.69, 5.13, 2.24], [3.79, 3.52, 7.86], [5.32, 5.8, 9.46], [1.78, 0.76, 4.15], [6.97, 3.68, 1.92], [2.98, 6.48, 3.13], [1.88, 9.94, 9.81], [5.23, 0.3, 0.89]]}}, "density": {"method": "The volume that VASP's r²SCAN+rVV10 gave after the learned potential's quench.", "known_error": "It was 4% from the measured density (root mean square) in 45 oxide glasses and dense films.", "g_per_cm3": 2.89}, "thermal_conductivity": {"method": "Calculated by the harmonic theory of Allen and Feldman, in r²SCAN+rVV10 without spin, by our plane-wave PAW DFT code. That relaxed the cell's atoms again at its volume, to 0.003 eV/Å, and found its force constants by perturbation theory, at 500 eV and Γ. They were interpolated to 4×4×4 wavevectors, with the long-ranged forces of the Born charges. A mode's diffusivity sums its couplings to the others by the heat flux, and we gave that sum's delta function a Gaussian's standard deviation of 1.9 meV, which is four spacings of the lower half of the modes. The modes have Bose–Einstein statistics, and the structure is frozen at every temperature. Anharmonicity, the long free paths of sound waves, any electrons' heat and a film's interfaces are left out.", "known_error": "It usually reads low, and it failed its check on films. For about 55 bulk oxide glasses at room temperature, it gave a median 0.8 of the measured value, and 0.65 to 1.1 for eight in ten. About a quarter of those were measured as diffusivities, which we multiplied by our own heat capacities. For 19 oxide and nitride films the median was 0.8 too, but that range was 0.5 to 1.6, and it predicted the changes between one laboratory's films no better than assuming none. In–Zn and In–Ga–Zn oxides read 0.45 to 0.75, and no oxide of Hf or Zr could be checked. Other temperatures are nearly unchecked, and the cold values can be much lower still, as Si₃N₄'s was at 100 K.", "cautions": ["Some of these results are doubtful; see the notes after them."], "at_300_k_w_per_m_k": 1.29, "along_x_y_and_z_at_300_k_w_per_m_k": [1.16, 1.3, 1.41], "by_temperature_w_per_m_k": {"100 K": 0.481, "150 K": 0.772, "200 K": 0.996, "250 K": 1.16, "300 K": 1.29, "400 K": 1.47, "500 K": 1.57, "600 K": 1.64}, "notes_on_the_results": {"cautions": ["In this cell, halving or doubling the Gaussian changes the value at 100 K by 15%."]}}, "dielectric_response": {"method": "Perturbation theory in r²SCAN+rVV10 by our DFT code, on a shifted 2×2×2 mesh, with the ions' part from the harmonic modes at Γ. One soft mode can dominate that part in a cell.", "known_error": "These weren't themselves checked against measurements. In 356 oxide cells both constants were a median 2% above those of a method in VASP, whose static constant erred by about 25% against measured oxides. That one was 1.6 to 1.8 times too high for five of nine films with much La or Zr, and only 0.4 to 0.6 of the four highest measured constants, those of Nb₂O₅, SrTa₂O₆, LaLuO₃ and a bismuth borate.", "electronic_dielectric_constant": 3.51, "static_dielectric_constant": 7.31, "mean_born_charges_e": {"Al": 2.64, "N": -2.3, "O": -1.95, "Si": 3.23}}, "run_times": ["r²SCAN+rVV10 relaxation, perturbation theory with a field and Allen–Feldman sums in our DFT code (98 atoms): 399 s on 16 vCPUs (AMD EPYC)."]}